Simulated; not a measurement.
{"formula": "Mg6MnFeO8", "space_group": "P4/mmm", "property": "relaxed structure and formation energy", "method": {"name": "r²SCAN+U (U = 1.7 eV on Mn and 2.5 eV on Fe)", "program": "dft", "known_error": "On oxides and halides with a U in our tests, it missed measured formation enthalpies by 0.03 eV per atom and volumes by 1% on average. Its competing phases and elements may have used any of our builds. Put on one zero, their energies agreed within 0.13 meV per atom in nine of ten, but about one magnetic run in fifty ended in another state."}, "notes": ["A learned potential took the relaxation's first steps, and DFT finished it. No distortion of lower symmetry was looked for, except any that an order of spins or orbitals brings, so the crystal may be unstable against one.", "The hull is built from a list of measured and predicted phases of these elements, in the same method. Most of those were relaxed by a learned potential and then loosely by DFT, which in a few left the potential's cell as it was.", "The energies of the metals with a U, and of O₂, F₂ and Cl₂, each have a shift that is fitted to measured formation enthalpies.", "A label such as Mg1 counts that element's sites, in the structure's order.", "The formation energy is relative to hcp Mg, Mn's fitted energy, Fe's fitted energy and O₂'s fitted energy.", "In our tests on oxides, the gap in r²SCAN with a U missed measured ones by 0.5 eV on average, and was about as often too wide as too narrow.", "r²SCAN+U can choose the wrong magnetic order, or give one to a crystal that really has none."], "caution": "Some of these results are doubtful; see the notes after them.", "values": {"formation_energy_eV_per_atom": -2.689, "energy_above_hull_meV_per_atom": 27, "band_gap_eV": 2.49, "density_g_per_cm3": 4.11, "volume_Å3_per_atom": 9.72, "magnetic_order": "antiferromagnetic", "kind_of_order_is_decided_in_this_method": false, "net_moment_μB_per_formula_unit": 0.0, "dimensions_of_bonding": 3, "is_polar": false, "nearest_neighbours_Å": {"Fe–O": 2.07, "Mg–O": 2.1, "Mn–O": 2.14}, "neighbours": {"Mg1, Mg2 and Mg3": "6 O at 2.10 to 2.14 Å [MgO₆ octahedron]", "Mn": "6 O (4 at 2.14 and 2 at 2.17 Å) [MnO₆ octahedron]", "Fe": "6 O (2 at 2.07 and 4 at 2.14 Å) [FeO₆ octahedron]", "O1": "4 Mg (2 at 2.10 and 2 at 2.14 Å) and 2 Fe at 2.14 Å", "O2": "4 Mg at 2.14 Å and 2 Mn at 2.14 Å", "O3": "6 Mg (1 at 2.11, 1 at 2.12 and 4 at 2.14 Å)", "O4": "1 Fe at 2.07 Å, 4 Mg at 2.14 Å and 1 Mn at 2.17 Å"}, "shortest_distances_of_other_pairs_Å": {"Mg–Mg": 3.0, "Mg–Fe": 3.0, "Mg–Mn": 3.03}, "lowest_mixture_of_other_formulas": [{"formula": "MgO", "space_group": "Fm-3m", "share_of_atoms": 0.75, "formation_energy_eV_per_atom": -3.047, "structure_is_from": "the Materials Project"}, {"formula": "MnFe2O4", "space_group": "Fd-3m", "share_of_atoms": 0.146, "formation_energy_eV_per_atom": -1.826}, {"formula": "MnO", "space_group": "Fm-3m", "share_of_atoms": 0.083, "formation_energy_eV_per_atom": -1.97, "structure_is_from": "the Materials Project"}, {"formula": "Fe", "share_of_atoms": 0.021}], "energy_above_that_mixture_meV_per_atom": 27}, "structure": {"cell": {"a": 4.283, "c": 8.477}, "sites": [["Mg", "1a", 0, 0, 0], ["Mg", "1b", 0, 0, 0.5], ["Mg", "4i", 0, 0.5, 0.2528], ["Mn", "1c", 0.5, 0.5, 0], ["Fe", "1d", 0.5, 0.5, 0.5], ["O", "2e", 0, 0.5, 0.5], ["O", "2f", 0, 0.5, 0], ["O", "2g", 0, 0, 0.2493], ["O", "2h", 0.5, 0.5, 0.2554]], "relaxed_in": "r²SCAN+U (U = 1.7 eV on Mn and 2.5 eV on Fe)", "before_relaxation": {"source": "a calculated one from the Materials Project", "space_group": "P4/mmm", "cell": {"a": 4.301, "c": 8.672}, "sites": [["Mg", "1a", 0, 0, 0], ["Mg", "1b", 0, 0, 0.5], ["Mg", "4i", 0, 0.5, 0.2512], ["Mn", "1c", 0.5, 0.5, 0], ["Fe", "1d", 0.5, 0.5, 0.5], ["O", "2e", 0, 0.5, 0.5], ["O", "2f", 0, 0.5, 0], ["O", "2g", 0, 0, 0.2511], ["O", "2h", 0.5, 0.5, 0.252]]}}, "notes_on_the_results": {"notes": ["Through its 6 O, Mg1 shares edges with 8 Mg and 4 Mn, and corners with 6 Mg (Mg–O–Mg 180°). Through its 6 O, Mg2 shares edges with 8 Mg and 4 Fe, and corners with 6 Mg (Mg–O–Mg 180°). Through its 6 O, Mg3 shares edges with 8 Mg, 2 Mn and 2 Fe, and corners with 6 Mg (Mg–O–Mg 178 to 180°). Through its 6 O, Mn shares edges with 12 Mg, and corners with 4 Mn (Mn–O–Mn 180°) and 2 Fe. Through its 6 O, Fe shares edges with 12 Mg, and corners with 2 Mn and 4 Fe (Fe–O–Fe 180°).", "The lowest calculated mixture of competing phases rests on the fitted energy of Fe, with which that metal's compounds are usually off by 0.1 eV for each of its atoms, and seldom by over 0.3. Alloys and other metal-rich compounds of Fe are left out in r²SCAN+U, and one of them might lower the mixture.", "The magnetic order is undecided, since a last start reached a state below the one that is given, and no other orders were tried there.", "Relaxed from bonds that are long and short in turn from ion to ion, which the starting structure's symmetry forbids, the crystal reaches a state with opposed spins that lies 5.9 meV per Mn or Fe atom below the state that is given, with a gap of about 2.7 eV. That shifts atoms by up to 0.07 Å, and the gain includes any tilts or other moves that come with it. So it would distort, and the values are the undistorted crystal's.", "Occupations of the d shells' natural orbitals, out of 1 for each spin, with U = 2.5 eV on Fe and 1.7 eV on Mn: Mn, majority 1.00 × 3, 0.99 × 2 and minority 0.12, 0.11, 0.04 × 3; Fe, majority 1.00 × 3, 0.99 × 2 and minority 0.99, 0.16, 0.10, 0.04 × 2.", "The electrons with a U may settle in several states, and this is the lowest that a search found in this cell.", "Whether the band gap is direct is left open, since the calculated cell, of 32 atoms, is nearly 16 copies of a smaller one, whose bands it folds together."]}, "run_times": {"relaxation_and_ground_state": ["The learned potential PET-OMat, first guess at the structure, which DFT may not use (16 atoms): 11 s on 4 vCPUs (AMD EPYC).", "r²SCAN+U single point, 19 runs (spin-polarised): from 10 s (16 atoms, 64 k-points) to 28 s (32 atoms, 32 k-points, light settings) on 4 vCPUs (AMD EPYC), summing to 6.0 min.", "r²SCAN+U single point, 3 runs (spin-polarised): from 13 s (64 atoms, 16 k-points, light settings) to 17 s (32 atoms, 108 k-points) on 16 vCPUs (AMD EPYC), summing to 45 s.", "r²SCAN+U search for the lowest filling of the orbitals, 4 runs (spin-polarised, light settings): from 15 s to 8.0 min (both of those: 32 atoms, 8 k-points) on 4 vCPUs (AMD EPYC), summing to 12 min.", "r²SCAN+U relaxation (16 atoms, 64 k-points, spin-polarised, 5 steps): 21 s on 4 vCPUs (AMD EPYC).", "r²SCAN+U relaxation, 4 runs (32 atoms, spin-polarised): from 15 s (108 k-points, 2 steps) to 27 s (36 k-points, 10 steps) on 16 vCPUs (AMD EPYC), summing to 83 s.", "r²SCAN+U single point with band energies, 3 runs (32 atoms, 108 k-points, spin-polarised): from 15 s (bands at 12 k-points) to 26 s (bands at 64 k-points) on 16 vCPUs (AMD EPYC), summing to 60 s.", "Together these used 2.1 vCPU-hours."]}}